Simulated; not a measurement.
{"series": "N between two crystals of Ru(0001)", "what_changes": "its amount", "about": "These values are gathered from the members' own records, and the series may have further members that aren't given here. A pair of members is compared in the methods that have both. The methods disagree on it if two put it in opposite orders, each by more than any stated margin, and it's otherwise too close to tell if one is within that margin. Signs are counted likewise. A percentage is null where the mean size is within the margin. Agreement between methods doesn't show that they're right.", "quantities": [{"quantity": "the specific resistance at 300 K, in fΩ m²", "methods_and_checks": ["Landauer transmission at zero bias between perfect leads, by plane-wave DFT, with every method on one structure. The value is 1/G − (1/G₁ + 1/G₂)/2, where G₁ and G₂ are the ballistic conductances of the two leads alone. A join with foreign atoms is in the lowest form that was found with the conductors' faces free to rearrange, and not as a process would leave it. Leads of one conductor are aligned or twinned, so their clean join has no ordinary grain boundary and little or no resistance, whereas two conductors' has its own. Its values can differ twofold between nearly tied forms, or between repeats. This method missed its lab check. On sharp joins of 27 pairs of elemental metals, the main method differed from the resistances measured in cold, mostly sputtered multilayers by a factor of 1.8 on average, with 16 too high, and several off by over threefold. A magnet counted by a quarter of the sum of its two spins' resistances. Without the 4 pairs that mix most in those samples the mean factor was 1.6. Where two pairs' measurements differ by over 75%, it ordered them rightly 83% of the time. Through a layer of h-BN it was many orders of magnitude under the one measurement, whose transferred sheet may not have been in clean contact. We found no usable measurement for a conducting liner, a residue or a compound's join."], "members": [{"member": "about 3 N atoms per nm²", "note": "It has 3.5 per nm². From the bottom up, the repeat's layers of atoms around the N are 9 Ru / 9 Ru / 2 N / 9 Ru / 9 Ru, with 2.1, 1.2, 1.2 and 2.1 Å between their mean heights. The plane there that the fewest bonds between the leads' atoms cross has 71% as many as in the lower crystal, counting a bond as fading from 2.72 to 3.04 Å. Other forms, in r²SCAN: 0.405 (0.05 J/m² higher) and 0.331 (0.14 J/m² higher).", "r²SCAN": 0.474, "PBEsol": 0.473, "LAK": 0.481}, {"member": "about 7.5 N atoms per nm²", "note": "It has 7.0 per nm². From the bottom up, the repeat's layers of atoms around the N are 9 Ru / 9 Ru / 4 N / 9 Ru / 9 Ru, with 2.1, 1.3, 1.3 and 2.1 Å between their mean heights. The plane there that the fewest bonds between the leads' atoms cross has 28% as many as in the lower crystal, counting a bond as fading from 2.72 to 3.04 Å. Other forms, in r²SCAN: 0.539 (0.04 J/m² higher) and 0.759 (0.07 J/m² higher).", "r²SCAN": 0.572, "PBEsol": 0.561, "LAK": 0.59}, {"member": "about 12 N atoms per nm²", "note": "It has 12.3 per nm². From the bottom up, the repeat's layers of atoms around the N are 9 Ru / 9 Ru / 7 N (over 0.7 Å) / 9 Ru / 9 Ru, with 2.1, 1.6, 1.6 and 2.1 Å between their mean heights. One plane there is crossed by no bond of under 3.04 Å between the leads' atoms. Other forms, in r²SCAN: 1.12 (0.15 J/m² higher).", "r²SCAN": 1.12, "PBEsol": 1.08, "LAK": 1.17}], "agreement": {"margin": 0.02, "all methods": {"on_each_member's_sign": {"agree": 3, "disagree": 0}, "on_each_pair's_order": {"agree": 3, "disagree": 0}}, "PBEsol against r²SCAN": {"on_each_member's_sign": {"agree": 3, "disagree": 0}, "on_each_pair's_order": {"agree": 3, "disagree": 0}, "mean_difference": -0.0173, "mean_absolute_difference_as_percent_of_the_mean_size": 2.4, "mean_absolute_difference_in_changes_between_members_as_percent_of_their_mean_size": 6.0}, "LAK against r²SCAN": {"on_each_member's_sign": {"agree": 3, "disagree": 0}, "on_each_pair's_order": {"agree": 3, "disagree": 0}, "mean_difference": 0.025, "mean_absolute_difference_as_percent_of_the_mean_size": 3.5, "mean_absolute_difference_in_changes_between_members_as_percent_of_their_mean_size": 6.7}}}, {"quantity": "the least work of separation that was found, with the foreign atoms free to take either face, in J/m²", "methods_and_checks": ["Plane-wave DFT, at 0 K, with the other methods as single points. A join with foreign atoms is in the lowest form that was found with the conductors' faces free to rearrange, and not as a process would leave it. Leads of one conductor are aligned or twinned, so their clean join has no ordinary grain boundary and little or no resistance, whereas two conductors' has its own. Its values can differ twofold between nearly tied forms, or between repeats. The work of separation is the least that was found for a cut at the join, with the foreign atoms free to take any place on either face, so a fast crack may need more. The leads' atoms only relax after each such move, though that can rebuild a face. None comes from or goes to the bulk on parting, so the faces keep any vacancies of the join. Works of adhesion missed our lab check, on 12 similar pairs, nearly all with Cu. Clean cells at 0 K differed from the measurements, most of which were made hot, by 99% of their size on average (10 too high)."], "members": [{"member": "about 3 N atoms per nm²", "note": "It has 3.5 per nm². From the bottom up, the repeat's layers of atoms around the N are 9 Ru / 9 Ru / 2 N / 9 Ru / 9 Ru, with 2.1, 1.2, 1.2 and 2.1 Å between their mean heights. The plane there that the fewest bonds between the leads' atoms cross has 71% as many as in the lower crystal, counting a bond as fading from 2.72 to 3.04 Å.", "r²SCAN": 4.23, "PBEsol": 4.65, "RPBE": 3.41}, {"member": "about 7.5 N atoms per nm²", "note": "It has 7.0 per nm². From the bottom up, the repeat's layers of atoms around the N are 9 Ru / 9 Ru / 4 N / 9 Ru / 9 Ru, with 2.1, 1.3, 1.3 and 2.1 Å between their mean heights. The plane there that the fewest bonds between the leads' atoms cross has 28% as many as in the lower crystal, counting a bond as fading from 2.72 to 3.04 Å.", "r²SCAN": 3.14, "PBEsol": 3.55, "RPBE": 2.3}, {"member": "about 12 N atoms per nm²", "note": "It has 12.3 per nm². From the bottom up, the repeat's layers of atoms around the N are 9 Ru / 9 Ru / 7 N (over 0.7 Å) / 9 Ru / 9 Ru, with 2.1, 1.6, 1.6 and 2.1 Å between their mean heights. One plane there is crossed by no bond of under 3.04 Å between the leads' atoms.", "r²SCAN": 2.47, "PBEsol": 2.62, "RPBE": 1.54}], "agreement": {"margin": 0.05, "all methods": {"on_each_member's_sign": {"agree": 3, "disagree": 0}, "on_each_pair's_order": {"agree": 3, "disagree": 0}}, "PBEsol against r²SCAN": {"on_each_member's_sign": {"agree": 3, "disagree": 0}, "on_each_pair's_order": {"agree": 3, "disagree": 0}, "mean_difference": 0.327, "mean_absolute_difference_as_percent_of_the_mean_size": 10.0, "mean_absolute_difference_in_changes_between_members_as_percent_of_their_mean_size": 15.3}, "RPBE against r²SCAN": {"on_each_member's_sign": {"agree": 3, "disagree": 0}, "on_each_pair's_order": {"agree": 3, "disagree": 0}, "mean_difference": -0.863, "mean_absolute_difference_as_percent_of_the_mean_size": 26.3, "mean_absolute_difference_in_changes_between_members_as_percent_of_their_mean_size": 6.2}}}]}